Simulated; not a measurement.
{"formula": "BaSrAuP", "space_group": "F-43m", "property": "effective masses", "method": {"name": "r²SCAN+rVV10 without spin–orbit coupling or phonons, as the bare bands' conductivity masses, averaged over each edge's carriers at 300 K", "program": "The DFT code and BoltzTraP2 26.3.1", "known_error": "In our tests against HSE06 with spin–orbit coupling, r²SCAN's mean masses were 8% off for the electrons of 12 semiconductors and 13% off for the holes of nine, which were mostly too light."}, "notes": ["The distance to the next band is the least at one k-point, among the states within 0.1 eV of the edge.", "Spin–orbit coupling on its heavy atoms can change the masses markedly.", "Coordinates of k are in the reciprocal axes of the conventional cell."], "caution": "The crystal's structure or ground state is in some doubt; see the notes after the results.", "values": {"electron_mass_mₑ": 0.18, "electron_density_of_states_mass_mₑ": 0.91, "effective_density_of_conduction_states_at_300_K_per_cm3": 2.2e+19, "conduction_bottom_at": "near k = (0.45, 0, 0)", "distance_to_the_next_conduction_band_eV": 1.13, "hole_mass_mₑ": 0.34, "hole_density_of_states_mass_mₑ": 1.6, "effective_density_of_valence_states_at_300_K_per_cm3": 5.1e+19, "valence_top_at": "L", "distance_to_the_next_valence_band_eV": 0.78}, "structure": {"cell": {"a": 7.657}, "sites": [["Ba", "4a", 0, 0, 0], ["Sr", "4b", 0.5, 0.5, 0.5], ["Au", "4c", 0.25, 0.25, 0.25], ["P", "4d", 0.75, 0.75, 0.75]], "relaxed_in": "r²SCAN+rVV10", "starting_structure": "a calculated one from the Alexandria database"}, "ground_state": {"method": "r²SCAN+rVV10", "program": "dft", "energy_above_hull_meV_per_atom": 67, "magnetic_order": "none"}, "notes_on_the_results": {"notes": ["The remaining notes are on the crystal's structure and ground state.", "At its size, the gap in r²SCAN+rVV10 is typically 20 to 40% too narrow, by our tests, and can be under half the real one."]}, "run_times": {"this_property": ["r²SCAN+rVV10 single point with band energies, 6 runs (4 atoms, 5×5×5 k-mesh): from 7 s (bands at 29 k-points) to 17 s (bands at 320 k-points) on 4 vCPUs (AMD EPYC), summing to 69 s.", "BoltzTraP2, band interpolation and Boltzmann transport (4 atoms, 2 bands, 561 irreducible k-points): 26 s on 4 vCPUs (Intel Xeon).", "Together these used 6.3 vCPU-minutes."]}}